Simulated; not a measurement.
{"formula": "NiAsO3", "space_group": "P1", "property": "spontaneous polarisation and its reversal", "method": {"name": "r²SCAN+U (U = 2.4 eV on Ni), by the Berry phase along a path from a relaxed non-polar structure, at 0 K", "program": "The DFT code, with our own scripts for that structure, the path, the branch and the barrier", "known_error": "In our tests on 22 ferroelectric phases, the polarisation at 0 K was typically 28% from the one measured at finite temperature and usually too high, by half or more in all five with barriers under 5 meV per atom. At worst it was 6.6 times the measured one in SrBi₂Ta₂O₉ and 3.5 times in Sn₂P₂S₆, or 1.9 and 2.3 times other published values, which we took up only after seeing those misses. No measurement tests the barrier or the field."}, "notes": ["The polarisation by this route is the change from the reference, a non-polar structure halfway to the reversed crystal, on the one branch that the Berry phase follows over 10 points of a path from there to the crystal, which are interpolated and not relaxed. It is the charge that this route carries, and one that moves other atoms, or turns whole molecules, can give another size or the opposite sign.", "The components add as vectors along the cell's oblique axes, and so aren't projections.", "The reference was relaxed with its symmetry held, and is given with its own axes, origin and order of sites.", "The shifts of the crystal's sites run from the reference to the crystal, and are measured from the mean of the O atoms.", "The reference is the top of the path. Another route could be easier.", "Of six far references that were found, DFT was given only the two that a learned potential, PET-OMat, chose after relaxing each itself. No value here is the potential's.", "The remaining notes are on the crystal's structure and ground state.", "In our tests on oxides of divalent Mn or Ni, the gap in r²SCAN with a U was mostly too narrow, by up to 1.8 eV.", "r²SCAN+U can choose the wrong magnetic order, or give one to a crystal that really has none."], "caution": "Some of these results are doubtful; see the notes after them.", "values": {"spontaneous_polarisation_μC_per_cm2": null, "switching_barrier_upper_bound_meV_per_atom": 267, "polar_well_depth_upper_bound_meV_per_atom": 267, "ideal_switching_field_upper_bound_MV_per_cm": null, "polarisation_by_this_route_μC_per_cm2": 40.3, "its_components_along_the_axes_μC_per_cm2": {"a": 27.1, "b": 18.2, "c": -22.6}, "quanta_between_branches_μC_per_cm2": {"a": 61.4, "b": 70.2, "c": 70.0}, "shifts_along_the_polarisation_Å": {"Ni1": 0.14, "Ni2": 0.15, "As1": 0.07, "As2": -0.25, "O1": 0.73, "O2": -0.03, "O3": -0.04, "O4": -0.79, "O5": 0.19, "O6": -0.06}, "reference_band_gap_eV": 0.45, "reference_energy_above_the_crystal_meV_per_atom": 267, "reference_structure": {"space_group": "P-1", "cell": {"a": 4.468, "b": 5.148, "c": 5.431, "alpha": 97.21, "beta": 107.47, "gamma": 92.94}, "sites": [["Ni", "2i", 0.0426, 0.7759, 0.6542], ["As", "2i", 0.3519, 0.7478, 0.1855], ["O", "1a", 0, 0, 0], ["O", "1e", 0.5, 0.5, 0], ["O", "2i", 0.1927, 0.5719, 0.3714], ["O", "2i", 0.2974, 0.0895, 0.6148]]}}, "structure": {"cell": {"a": 4.609, "b": 5.269, "c": 5.251, "alpha": 100.73, "beta": 96.08, "gamma": 103.76}, "sites": [["Ni", "1a", 0, 0, 0], ["Ni", "1a", 0.0898, 0.3214, 0.5608], ["As", "1a", 0.4008, 0.868, 0.562], ["As", "1a", 0.6367, 0.4897, 0.1022], ["O", "1a", 0.1748, 0.7313, 0.7636], ["O", "1a", 0.2086, 1.0015, 0.3584], ["O", "1a", 0.3166, 0.2761, 0.8984], ["O", "1a", 0.446, 0.562, 0.3995], ["O", "1a", 0.7516, 0.0569, 0.6884], ["O", "1a", 0.8124, 0.2702, 0.2226]], "relaxed_in": "r²SCAN+U (U = 2.4 eV on Ni)", "starting_structure": "a calculated one from the Open Quantum Materials Database"}, "ground_state": {"method": "r²SCAN+U", "program": "dft", "energy_above_hull_meV_per_atom": 55, "magnetic_order": "antiferromagnetic"}, "notes_on_the_results": {"notes": ["The polarisation is given as this route's and not as the crystal's, since the route carries so little charge for its barrier that a field is unlikely to drive it.", "No switching field is given, since that needs a clear barrier, and a polarisation that is sizeable and grows steadily all along the path.", "The path has a gap at every point that was calculated.", "The search went on to far references, which take a large shear, or a shift of over 1.2 Å for some atom or 0.56 Å as a root mean square. Their paths' values are printed only for comparison, since a real crystal may well not switch by so long a route.", "A far one, in space group P-1, lies 486 meV per atom above the crystal. Its unrelaxed path's barrier is 528 meV per atom, and it carries 99.7 μC/cm².", "A far one, in space group P-1, lies 334 meV per atom above the crystal. It gives no polarisation, since the moments change on the way to it."]}, "run_times": {"this_property": ["r²SCAN+U relaxation, 6 runs (20 atoms, spin-polarised): from 15 s (90 k-points, 2 steps) to 65 s (40 k-points, 20 steps) on 16 vCPUs (AMD EPYC), summing to 3.6 min.", "r²SCAN+U single point, 3 runs (20 atoms, spin-polarised): from 26 s (196 k-points) to 74 s (162 k-points) on 16 vCPUs (AMD EPYC), summing to 2.1 min.", "r²SCAN+U single point with band energies, 13 runs (20 atoms, spin-polarised): from 29 s (162 k-points, bands at 15 k-points) to 66 s (162 k-points, bands at 274 k-points) on 16 vCPUs (AMD EPYC), summing to 9.5 min.", "r²SCAN+U single point with Berry-phase polarisation, 33 runs (20 atoms, 90 k-points, spin-polarised): 1.7 to 3.8 min each on 16 vCPUs (AMD EPYC), summing to 73 min.", "The learned potential PET-OMat, screening of polarisation-switching paths (20 atoms, 6 paths): 48 s on 4 vCPUs (AMD EPYC).", "Together these used 23 vCPU-hours."]}}